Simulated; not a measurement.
{"subject": "Segregation of Mo to the coincidence interface of Rh(111) with O-terminated α-quartz SiO2(0001)", "series": ["Guests at the coincidence interface of Rh(111) with O-terminated α-quartz SiO2(0001), in which the guest changes", "Mo at the interfaces of Rh (fcc), in which the other material or the faces that meet changes"], "method": "Plane-wave PAW r²SCAN, at a cutoff of 540 eV, with no spin–orbit coupling, zero-point energy or entropy. The periodic cell has 160 sites and one guest for every 0.81 nm² of the interface, 9.7 Å from its images. Its size is fixed, and its second interface, whose atoms are held, is 14.8 Å away across the Rh. The learned potential PET-MAD proposed forms at the interface from 41 starts. r²SCAN relaxed 7 of those forms, mostly the likeliest to be lowest. The perfect crystal, in a cell of 108 sites, was searched likewise. The starts had the guest both on sites and in holes, and an atom that it replaces goes to the perfect crystal. A guest beside a vacancy wasn't tried, and a large one may lie lower there. Nor was it tried on the sites of the SiO2 or inside that, where it may lie lower. Relaxations ran to 0.015 eV/Å, looser than the program's default, on 6 k-points with a Gaussian smearing of 0.25 eV. Each energy is a single point on 28 k-points, at a smearing of 0.15 eV, with a search for lower electronic states, extrapolated to no smearing. In those the program solves a few k-points and interpolates to the rest, which isn't its default, and the search's trials take a coarser mesh. The other cells' meshes are about as dense. The other methods are such single points on r²SCAN's lowest structures, scaled to their own volume of Rh: PBEsol (510 eV, lengths × 0.9943) and RPBE (510 eV, lengths × 1.0142). Neighbours are an element's atoms up to 1.25 times as far as its nearest. A segregation energy is a form's energy less that of the guest's lowest form in the perfect crystal, so a negative one means that the interface binds it. Whether the guest would dissolve or precipitate isn't tested.", "known_errors": "In our tests on 6 cases at interfaces, twice the area moved the lowest segregation energy by 0.04 eV on average (8% of the mean size, and at most 0.11 eV), and the change in the work of separation by 0.07 eV on average (8% of the mean size, and at most 0.18 eV). Harder searches on other potentials found a form over 0.05 eV lower, in the bulk or at the interface, in none of 20 random cases, and on the faces in 4 of 20. None of those tests had a compound wire or SiO2. ", "lab_check": "Too few measurements could be compared to pass or fail our segregation energies at interfaces. Against the only one, a loosely measured enthalpy at Al's interface with Al₂O₃, r²SCAN bound the guest too weakly, by 57% of the measured size.", "clean_interface": {"method": "r²SCAN", "surface_cells_of_wire_and_partner": [13, 4], "angle_between_their_shortest_lattice_vectors_deg": 13.9, "wire_strain_percent": 0, "partner_principal_strains_percent": [-1.5, -1.5], "wire_thickness_A": 14.8, "partner_thickness_A": 11.1, "wire_atoms_in_a_full_layer": 13, "wire_atoms_added_at_the_interface": 1, "wires_outer_layers": [{"atoms": 1, "spacing_from_the_partners_first_layer_A": -0.61}, {"atoms": 13, "spacing_from_the_partners_first_layer_A": 1.71}], "pairs_across_the_interface": {"Rh-O": {"shortest_A": 1.97, "within_2.5_A": {"pairs_per_nm2": 20.9, "mean_A": 2.13}}, "Rh-Si": {"shortest_A": 2.73, "within_3.04_A": {"pairs_per_nm2": 3.7, "mean_A": 2.9}}}, "parted_face": "The faces keep the interface's own arrangement or number of atoms, so they aren't both perfect.", "work_of_adhesion_against_a_perfect_face_J_m2": 3.69, "work_of_parting_one_layer_within_the_wire_J_m2": 4.72, "bonds_that_the_partners_bare_face_formed_A": {"O-O": [1.61, 1.61, 1.61, 1.61]}, "found_by": "learned potentials' searches over translations and the number of the wire's atoms, with the lowest forms relaxed in r²SCAN. The orientation and termination were chosen, and the interface was kept sharp."}, "in_the_perfect_crystal": [{"form": "in place of Rh", "r²SCAN": {"site_without_the_guest": {"neighbours": "12 Rh at a mean 2.69 Å", "Voronoi_volume_A3": 13.7}, "guest_to_neighbours_A": {"Rh": [2.67, 2.67, 2.67, 2.67, 2.67, 2.67, 2.67, 2.67, 2.67, 2.67, 2.67, 2.67]}, "guest_Voronoi_volume_A3": 13.5, "largest_move_of_the_host_A": 0.03, "guest_Bader_charge_e": 1.08, "guest_Hirshfeld_moment_muB": 0.0}, "PBEsol": {"guest_Hirshfeld_moment_muB": 0.0}, "RPBE": {"guest_Hirshfeld_moment_muB": 0.0}}], "at_the_interface": [{"form": "in place of Rh, 0.7 Å from the plane (the tightest site)", "such_places_per_nm2": 1.23, "r²SCAN": {"site_without_the_guest": {"neighbours": "2 O at a mean 2.09 Å and 9 Rh at a mean 2.76 Å", "Voronoi_volume_A3": 13.0}, "guest_to_neighbours_A": {"O": [2.02, 2.04], "Rh": [2.64, 2.64, 2.65, 2.67, 2.72, 2.76, 2.84, 2.87, 2.88]}, "guest_Voronoi_volume_A3": 12.5, "largest_move_of_the_host_A": 0.14, "guest_Bader_charge_e": 1.45, "guest_Hirshfeld_moment_muB": 0.0, "segregation_energy_eV": -1.08}, "PBEsol": {"guest_Hirshfeld_moment_muB": 0.0}, "RPBE": {"guest_Hirshfeld_moment_muB": 0.0}}, {"form": "in place of Rh, 0.9 Å from the plane", "such_places_per_nm2": 1.23, "r²SCAN": {"site_without_the_guest": {"neighbours": "1 O at a mean 2.01 Å and 9 Rh at a mean 2.67 Å", "Voronoi_volume_A3": 13.8}, "guest_to_neighbours_A": {"O": [1.88]}, "guest_Voronoi_volume_A3": 12.5, "largest_move_of_the_host_A": 0.85, "guest_Bader_charge_e": 1.4, "guest_Hirshfeld_moment_muB": 0.0, "segregation_energy_eV": -0.92}}, {"form": "in place of Rh, 0.9 Å from the plane", "such_places_per_nm2": 1.23, "r²SCAN": {"site_without_the_guest": {"neighbours": "1 O at a mean 2.00 Å and 9 Rh at a mean 2.68 Å", "Voronoi_volume_A3": 13.0}, "guest_to_neighbours_A": {"O": [1.88]}, "guest_Voronoi_volume_A3": 12.6, "largest_move_of_the_host_A": 0.92, "guest_Bader_charge_e": 1.38, "guest_Hirshfeld_moment_muB": 0.0, "segregation_energy_eV": -0.82}}, {"form": "in place of Rh, 0.9 Å from the plane", "such_places_per_nm2": 1.23, "r²SCAN": {"site_without_the_guest": {"neighbours": "1 O at a mean 2.20 Å and 9 Rh at a mean 2.69 Å", "Voronoi_volume_A3": 14.3}, "guest_off_that_site_A": 0.38, "guest_to_neighbours_A": {"O": [2.07, 2.13], "Rh": [2.55, 2.61, 2.69, 2.71, 2.72, 2.76, 2.89, 2.9, 2.98]}, "guest_Voronoi_volume_A3": 13.1, "largest_move_of_the_host_A": 0.66, "guest_Bader_charge_e": 1.4, "guest_Hirshfeld_moment_muB": 0.0, "segregation_energy_eV": -0.52}}, {"form": "in place of Rh, 1.0 Å from the plane", "such_places_per_nm2": 1.23, "r²SCAN": {"site_without_the_guest": {"neighbours": "2 O at a mean 2.42 Å and 9 Rh at a mean 2.67 Å", "Voronoi_volume_A3": 13.4}, "guest_to_neighbours_A": {"O": [2.05, 2.21], "Rh": [2.61, 2.61, 2.61, 2.64, 2.71, 2.71, 2.77, 2.83, 2.85]}, "guest_Voronoi_volume_A3": 12.7, "largest_move_of_the_host_A": 0.24, "guest_Bader_charge_e": 1.37, "guest_Hirshfeld_moment_muB": 0.0, "segregation_energy_eV": -0.41}}, {"form": "in place of Rh, 0.4 Å from the plane", "such_places_per_nm2": 1.23, "r²SCAN": {"site_without_the_guest": {"neighbours": "1 O at a mean 2.26 Å and 9 Rh at a mean 2.68 Å", "Voronoi_volume_A3": 13.5}, "guest_off_that_site_A": 0.67, "guest_to_neighbours_A": {"O": [2.06, 2.12], "Rh": [2.5, 2.54, 2.61, 2.63, 2.95, 2.99, 3.05]}, "guest_Voronoi_volume_A3": 13.5, "largest_move_of_the_host_A": 0.6, "guest_Bader_charge_e": 1.42, "guest_Hirshfeld_moment_muB": 0.0, "segregation_energy_eV": -0.25}}, {"form": "in place of Rh, 0.9 Å from the plane (the roomiest site)", "such_places_per_nm2": 1.23, "r²SCAN": {"site_without_the_guest": {"neighbours": "1 O at a mean 2.27 Å and 9 Rh at a mean 2.69 Å", "Voronoi_volume_A3": 14.9}, "guest_to_neighbours_A": {"O": [2.1], "Rh": [2.55, 2.57, 2.61, 2.62, 2.67, 2.67, 2.72, 2.75, 2.75]}, "guest_Voronoi_volume_A3": 13.8, "largest_move_of_the_host_A": 0.24, "guest_Bader_charge_e": 1.24, "guest_Hirshfeld_moment_muB": 0.0, "segregation_energy_eV": -0.03}}], "lowest_form": {"segregation_energy_eV": {"r²SCAN": -1.08, "PBEsol": -1.06, "RPBE": -1.0}, "agreement": "The methods agree on the sign. In r²SCAN, PBEsol and RPBE the interface binds the guest. They span 0.08 eV, or 7% of the largest."}, "cohesion": {"method": "The cell is parted between its two materials by 13 Å of vacuum, with a dipole correction, and relaxed. The change in the work of separation is the guest's energy on the faces less that in its lowest form at the interface (Rice and Wang's measure), so a positive one strengthens it and a negative one embrittles it. This is ideal brittle parting, with no plasticity, and it matters only as far as the guest gathers there. r²SCAN relaxed 4 of the potential's forms on the faces. The two materials stay joined at the cell's second interface.", "lab_check": "This sort missed its lab check, of the sign of a guest's effect on adhesion. With the guest in the lowest form that counted on either face, r²SCAN (in some cases r²SCAN+rVV10) had the right sign in 12 of 13 cases where it lowers a measured adhesion, and in 6 of 11 where it raises one (3 of 11 before we found values on oxides' faces unsound, and stopped counting them). With the guest kept on the wire's face those were 9 of 13 and 9 of 11. Most of the measurements are loose, and a bare face can be far more reactive than a real one.", "doubts": ["The bare oxygen-rich face is far more reactive than a real one, and the lowest way of pairing its oxygens wasn't searched for.", "Some of these results are doubtful; see the notes after them."], "with_the_guest_on_the_face_of_the_wire": {"form": "in place of Rh, 1.8 Å beneath the outermost plane of the face of Rh, which is only of adatoms", "r²SCAN": {"site_without_the_guest": {"neighbours": "10 Rh at a mean 2.68 Å", "Voronoi_volume_A3": 17.3}, "guest_to_neighbours_A": {"Rh": [2.28, 2.54, 2.55, 2.6, 2.6, 2.68, 2.69, 2.69]}, "guest_Voronoi_volume_A3": 15.4, "largest_move_of_the_host_A": 0.31, "guest_Bader_charge_e": 1.06, "guest_Hirshfeld_moment_muB": 0.02, "change_in_work_function_eV": 0.05, "segregation_energy_eV": -0.11}, "PBEsol": {"guest_Hirshfeld_moment_muB": 0.0}, "RPBE": {"guest_Hirshfeld_moment_muB": 0.0}, "change_in_work_of_separation_eV_per_guest": {"r²SCAN": 0.97, "PBEsol": 0.88, "RPBE": 0.86}, "at_this_coverage": {"r²SCAN": {"J_m2": 0.19, "percent_of_the_clean_work": 4.8}}, "agreement": "The methods agree on the sign. In r²SCAN, PBEsol and RPBE it raises the work of this parting, which may not be the easiest. They span 0.11 eV, or 11% of the largest."}, "with_the_guest_on_the_face_of_the_other_material": "No value is given. That parting may be the easier one.", "notes_on_the_results": {"doubts": ["In r²SCAN, on the faces, the cell without the guest is magnetic, which may be an artefact.", "So its faces are metastable, and the value of a guest that disturbs them is unsure by up to about 3.2 eV.", "The clean cell has one extra Rh atom in a pocket of the oxide, which the cut leaves as a loosely bound adatom. "]}}, "structure": {"about": "The lowest form at the interface, relaxed in r²SCAN, in Å, from the guest outwards. The interface is normal to z.", "cell": [[9.406, 2.327, 0.0], [-6.718, 6.982, 0.0], [1.248, 0.172, 25.909]], "atoms": "Mo 0.00 0.00 0.00; O -1.25 0.27 1.56; O 1.32 -0.15 1.55; Rh 1.32 -2.26 -0.33; Rh 2.62 0.08 -0.32; Rh -2.63 0.11 -0.24; Rh -1.35 -2.29 -0.19; Rh -0.06 -1.44 -2.31; Rh 1.31 2.43 -0.22; Rh 1.26 0.86 -2.39; Rh -1.35 0.87 -2.37; Rh -1.40 2.51 -0.22; Si -1.31 1.55 2.59; Si 1.87 -1.31 2.53; O 0.14 2.10 3.03; O 2.52 -2.43 1.47; O 2.91 2.12 1.40; Rh 2.65 -1.46 -2.47; Rh -2.71 -1.49 -2.40; O -2.11 2.75 1.86; Rh -0.02 3.18 -2.33; O 0.77 -2.06 3.43; O -1.85 -1.98 3.39; O -2.09 -3.64 1.46; Rh 3.97 -2.18 -0.27; O -2.06 1.08 3.95; O 3.06 -0.73 3.43; Rh -4.05 2.34 -0.36; O -3.98 -1.82 1.72; Rh -1.36 -3.81 -2.41; Rh 1.31 -3.81 -2.45; Rh 3.98 0.84 -2.42; Rh -4.04 0.80 -2.40; Si -2.97 -2.78 2.53; Rh 1.31 -0.69 -4.59; Rh -1.37 -0.69 -4.59; Rh -2.72 3.18 -2.45; Rh -0.03 1.63 -4.58; Si -0.57 -2.29 4.31; Si 1.03 2.23 4.37; O 1.00 0.83 5.16; Rh 5.34 0.14 -0.24; O 2.52 2.67 3.91; Rh -4.17 2.67 2.07; Rh -5.42 0.07 -0.33; O -4.49 0.85 3.07; Rh -0.04 -3.03 -4.60; Rh 2.67 1.64 -4.63; Rh -2.71 1.65 -4.64; O -0.56 -1.27 5.55; Si -3.56 0.83 4.46; Rh 5.34 -1.48 -2.37; Rh 2.66 -3.02 -4.60; Rh -2.71 -3.02 -4.61; Rh 4.01 -0.69 -4.59; Rh -4.05 -0.70 -4.59; Rh 1.31 3.96 -4.58; Rh -1.36 3.96 -4.61; Si 4.22 -1.30 4.40; Si 0.12 0.00 6.25; O -0.66 -3.78 4.93; O -3.72 -0.62 5.11; O 0.51 3.40 5.35; Si -6.11 0.81 2.58; O 3.81 -2.79 4.89; Rh -0.03 0.08 -6.80; O 5.61 -1.38 3.59; O -6.20 2.35 2.01; O -1.07 0.88 6.87; Rh 6.68 -2.25 -0.22; O -4.01 1.97 5.51; Rh -6.69 2.41 -0.20; O 4.26 -0.36 5.71; Rh -6.75 0.86 -2.44; Rh 1.32 -2.24 -6.79; Rh -5.39 1.63 -4.60; Rh -1.36 -2.24 -6.80; Rh 2.66 0.08 -6.80; Rh -2.71 0.08 -6.80; Rh 1.32 2.41 -6.80; Rh -1.36 2.42 -6.80; O 1.10 -0.46 7.43; O 2.05 -2.86 6.92; Si -3.45 3.36 6.17; O 3.66 2.00 6.73; Si 4.84 1.02 6.30; O -2.25 3.14 7.22; Rh 4.00 -2.24 -6.80; Rh -4.06 2.41 -6.79; Si -1.46 1.96 8.00; Si 1.86 -1.73 8.08; O -3.59 -1.57 7.56; Rh 5.35 0.08 -6.80; Rh -5.40 0.08 -6.80; Si 3.19 3.02 7.89; O -1.33 -2.57 8.62; Rh -0.02 -1.47 -9.00; O -0.15 2.46 8.79; Rh -1.37 0.87 -8.99; Rh 1.32 0.86 -9.01; O 3.32 -1.26 8.55; Rh 2.67 -1.47 -8.99; Rh -2.71 -1.47 -8.99; O -2.43 1.31 9.10; O 2.39 2.15 8.96; Rh -0.03 3.18 -8.97; O 1.06 -2.25 9.38; O 6.78 -1.51 6.78; Rh 6.70 -2.24 -6.80; Rh 1.33 -3.79 -8.97; Rh -1.36 -3.79 -9.01; Rh -6.75 2.41 -6.80; Rh 4.01 0.85 -8.99; Rh -4.07 0.85 -8.98; Rh -2.72 3.18 -9.01; O -4.97 1.40 8.61; Si 1.03 1.96 9.80; O -7.11 1.83 7.18; Si -0.42 -2.55 9.95; Si 7.97 -2.33 6.06; Si 6.60 -0.56 8.08; O 0.87 0.51 10.48; Rh 5.35 -1.47 -9.02; Si -3.88 1.27 9.80; Si 4.25 -1.06 9.85; O 5.77 -1.21 9.30; O -1.15 -1.49 10.98; Rh -1.35 -0.66 -11.15; Rh -0.03 1.65 -11.15; Rh -6.75 0.88 -9.02; O 3.89 0.30 10.61; Rh 1.32 -0.67 -11.23; O -3.92 -0.06 10.68; O 1.10 3.04 11.05; O -0.30 -3.94 10.82; Rh 0.00 -3.00 -11.22; Rh 2.63 1.66 -11.21; Rh -2.73 1.65 -11.23; O -4.04 2.55 10.83; Rh 2.66 -3.01 -11.14; Rh -2.70 -3.01 -11.16; O 4.05 -2.26 10.95; Rh -4.07 -0.67 -11.16; Rh 4.01 -0.66 -11.22; Rh 1.34 3.99 -11.20; Rh -1.35 4.00 -11.21; Rh 1.21 0.28 12.47; Rh -5.43 1.66 -11.21; Rh -1.45 0.28 12.58; Rh -0.08 -1.99 12.68; Rh -0.17 2.60 12.60; Rh 2.61 -2.06 12.55; Rh -2.76 -2.06 12.57; Rh 2.52 2.58 12.57; Rh -2.83 2.53 12.56; Rh 3.90 0.29 12.56; Rh -4.16 0.20 12.60; Rh -5.49 2.58 12.30; Rh 5.26 -2.08 12.58; Rh 7.93 -2.01 12.56"}, "run_times": ["relaxations with the learned potential PET-MAD, which propose the guest's sites, 3 runs (108 to 160 atoms): 95 to 810 s each on 16 vCPUs (AMD EPYC).", "r²SCAN relaxation, 4 runs (108 to 109 atoms): 141 to 1,658 s each on 8 vCPUs (AMD EPYC, Intel Xeon).", "r²SCAN single point, with a search for lower electronic states, in the DFT code, 2 runs (108 to 160 atoms): 40 to 138 s each on one H100.", "r²SCAN single point, with a search for lower electronic states, in the DFT code, 8 runs (108 to 160 atoms): 671 to 3,569 s each on 16 vCPUs (AMD EPYC, Intel Xeon).", "PBEsol stresses of the perfect crystal, for its lattice, in the DFT code (1 atoms): 6 s on 16 vCPUs (AMD EPYC).", "PBEsol single point, with a search for lower electronic states, in the DFT code, 2 runs (108 to 160 atoms): 214 to 518 s each on 16 vCPUs (Intel Xeon).", "PBEsol single point, with a search for lower electronic states, in the DFT code, 3 runs (108 to 160 atoms): 26 to 40 s each on one H200.", "RPBE stresses of the perfect crystal, for its lattice, in the DFT code (1 atoms): 5 s on 16 vCPUs (AMD EPYC).", "RPBE single point, with a search for lower electronic states, in the DFT code, 2 runs (108 to 160 atoms): 561 to 724 s each on 16 vCPUs (AMD EPYC, Intel Xeon).", "RPBE single point, with a search for lower electronic states, in the DFT code, 5 runs (108 to 160 atoms): 22 to 65 s each on one H100.", "r²SCAN relaxation (160 atoms): 19 s on one H100.", "r²SCAN relaxation, 12 runs (160 atoms): 245 to 1,326 s each on 16 vCPUs (AMD EPYC, AMD EPYC 9755, Intel Xeon, Intel Xeon 6975P-C).", "r²SCAN single point, with a search for lower electronic states, in the DFT code (160 atoms): 61 s on one H200.", "r²SCAN relaxation (160 atoms): 48 s on one H200.", "r²SCAN relaxation, 5 runs (160 atoms): 592 to 2,413 s each on 32 vCPUs (AMD EPYC 9755, Intel Xeon).", "r²SCAN single point, with a search for lower electronic states, in the DFT code, 2 runs (160 atoms): 2,199 to 3,528 s each on 32 vCPUs (AMD EPYC, Intel Xeon).", "PBEsol single point, with a search for lower electronic states, in the DFT code, 2 runs (160 atoms): 43 to 52 s each on one H100."]}